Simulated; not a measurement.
{"formula": "Mn4AuZnN2", "space_group": "Amm2", "property": "altermagnetism and spin splitting", "method": {"name": "r²SCAN", "program": "dft", "known_error": "Its classing of a given order agreed with a second analysis for all 137 antiferromagnets in our tests, so it is as sure as the calculated order and structure."}, "notes": ["The values leave out spin–orbit coupling.", "The remaining notes are on the crystal's structure and ground state.", "r²SCAN can give a metal moments that are too large, or that the real one lacks, and can choose the wrong order.", "r²SCAN's large moments on Mn made several metals' volumes over 5% too large in our tests."], "values": {"is_altermagnet": false, "largest_spin_moment_within_a_sphere_μB": 3.33, "best_other_order_less_best_altermagnet_meV_per_magnetic_atom": -188}, "structure": {"cell": {"a": 13.317, "b": 3.02, "c": 4.915}, "sites": [["Mn", "4c", 0.1684, 0, 0], ["Mn", "4c", 0.3404, 0, 0.3298], ["Au", "2a", 0, 0, 0.3381], ["Zn", "2b", 0.5, 0, 0.9848], ["N", "4c", 0.2542, 0, 0.6612]], "relaxed_in": "r²SCAN", "starting_structure": "a calculated one from the Open Quantum Materials Database"}, "ground_state": {"method": "r²SCAN", "program": "dft", "energy_above_hull_meV_per_atom": 64, "magnetic_order": "antiferromagnetic"}, "notes_on_the_results": {"notes": ["In the calculated order, spins are opposed in all of the Mn1–Mn2 pairs at 2.81 Å and in none at 2.87 Å. An element's sites are numbered as they come in the structure. The real crystal's pattern can be another.", "It isn't an altermagnet, since a translation takes one spin's atoms to the other's, which makes the two spins' bands the same at every k-point. Of the orders that were searched, the best altermagnet lies 188 meV per Mn higher. That compares the best order of each sort on the structure and k-points of the search's rougher runs, and so leaves out what each gains by relaxing.", "The remaining notes are on the crystal's structure and ground state.", "The crystal's relaxation began in space group P-6m2 with 8 atoms in the primitive cell, and didn't keep that symmetry."]}}